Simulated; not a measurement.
{"formula": "Sr2RuO4", "space_group": "I4/mmm", "property": "sound speeds, the Debye temperature, and rough estimates of the thermal conductivity", "method": {"name": "Christoffel's equation for sound, starting from the crystal as relaxed in MS2", "program": "VASP 6.6.1", "run_in": "MS2", "by_quantity": ["Debye temperature, longitudinal speed of sound, transverse speed of sound: MS2, from the elastic constants"], "in_general": "The elastic constants, from strained cells in the ground state's own method, give the speeds and the Debye temperature. Cahill's model gives the conductivity of a glass, and Slack's formula a rough one for the crystal, with no scattering calculated and the anharmonicity guessed from Poisson's ratio. In our test on 51 measured crystals, with r²SCAN's elastic constants, Slack's was typically off by a factor of 2.6, either way. The ground state's own program gives the stresses. Our own scripts fit the elastic constants to them, and apply the published formulas.", "caveats": ["The ground state's runs didn't search the filling of the open d or f shell, so a state of lower energy, perhaps with a gap, may have been missed.", "In our tests on magnetic metals, MS2's runs in VASP on one structure settled in states up to 0.17 eV per atom apart."]}, "values": {"longitudinal_sound_speed_of_a_polycrystal_in_km/s": 6.43, "shear_sound_speed_of_a_polycrystal_in_km/s": 3.52, "Debye_mean_of_the_sound_speeds_in_km/s": 3.89, "highest_sound_speed_in_any_direction_in_km/s": 7.11, "lowest_sound_speed_in_any_direction_in_km/s": 2.93, "acoustic_impedance_of_a_polycrystal_in_MRayl": 37.9, "Debye_temperature_from_the_elastic_constants_in_K": 484, "least_lattice_thermal_conductivity_at_300_K_by_Cahill's_model_in_W/(m_K)": 1.1, "lattice_thermal_conductivity_at_300_K_by_Slack's_formula_in_W/(m_K)": null}, "structure": {"cell": {"a": 3.891, "c": 12.663}, "sites": [["Sr", "4e", 0, 0, 0.3544], ["Ru", "2a", 0, 0, 0], ["O", "4c", 0, 0.5, 0], ["O", "4e", 0, 0, 0.1617]], "relaxed_in": "MS2", "starting_structure": "a measured one from the Crystallography Open Database"}, "notes_on_the_results": {"notes": ["Sound, from the elastic constants by VASP's MS2: in a polycrystal 6.43 km/s lengthwise and 3.52 in shear, from a bulk modulus of 146 GPa, a shear modulus of 72.9 GPa and a density of 5.90 g/cm³. Its acoustic impedance is 37.9 MRayl.", "The three waves' speeds in km/s are 7.11, 3.29 and 2.93 along a; 6.47, 3.29 and 3.29 along c. Over all directions they range from 2.93 to 7.11.", "Debye temperature: 484 K, from a mean speed of 3.89 km/s, which is over the single crystal's directions and weights the slowest waves most.", "Cahill's model gives 1.10 W/(m K) at 300 K for the conductivity that its lattice would have as a glass, which is roughly the least that it could have.", "In MS2 it is a metal, whose electrons carry and scatter heat, so Slack's estimate is left out."]}, "run_times": {"this_calculation": ["The learned potential PET-OMat, finite-difference Hessian to precondition DFT's relaxation, 5 runs (7 atoms): 10 to 13 s each on 4 vCPUs (AMD EPYC), summing to 57 s.", "VASP, MS2 relaxation in a fixed cell for the elastic constants, 5 runs (7 atoms, 17×17×17 k-mesh, spin-polarised): from 8.3 min (2 steps) to 86 min (3 steps) on 32 vCPUs, summing to 3.7 h.", "Together these used 119 vCPU-hours."]}}